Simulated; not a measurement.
{"formula": "YBi2O4I", "space_group": "P4/mmm", "property": "band gap", "method": {"name": "HSE06, without phonons or spin–orbit coupling, but for the values that name the coupling", "program": "dft", "known_error": "In our tests on 56 compounds of Tl, Pb or Bi, HSE06 without spin–orbit coupling missed the measured gap by 0.5 eV on average, and was usually too wide."}, "notes": ["The change that spin–orbit coupling makes to the gap is from HSE06 made self-consistent with it.", "In our tests on 16 gaps under 4 eV, HSE06 with the coupling was 0.2 eV narrower than measured on average, and it can be 1 eV narrower in an ionic crystal."], "structure": {"cell": {"a": 3.91, "c": 9.681}, "sites": [["Y", "1a", 0, 0, 0], ["Bi", "2h", 0.5, 0.5, 0.2545], ["O", "4i", 0, 0.5, 0.1418], ["I", "1b", 0, 0, 0.5]], "relaxed_in": "r²SCAN", "starting_structure": "a measured one from the Crystallography Open Database"}, "values": {"band_gap_eV": 2.17, "gap_type": "indirect", "valence_top_at": "X", "conduction_bottom_at": "Γ", "least_direct_gap_eV": 2.68, "least_direct_gap_at": "Γ", "band_gap_with_spin_orbit_eV": 1.74, "least_direct_gap_with_spin_orbit_eV": 1.97}, "ground_state": {"method": "r²SCAN", "program": "dft", "energy_above_hull_meV_per_atom": 0, "band_gap_eV": 1.76, "band_gap_with_spin_orbit_eV": 1.34, "magnetic_order": "none"}, "run_times": {"this_property": ["HSE06 single point with band energies, 2 runs (8 atoms, bands at 1 k-point): 10 s (36 k-points) and 11 s (64 k-points) on 16 vCPUs (AMD EPYC).", "HSE06+SOC single point with band energies (8 atoms, 36 k-points, bands at 1 k-point): 56 s on 16 vCPUs (AMD EPYC).", "Together these used 21 vCPU-minutes."]}}